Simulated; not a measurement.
{"formula": "SrRh4Sb12", "space_group": "Im-3", "property": "optical response and colour of a metal", "method": {"name": "r²SCAN", "program": "dft", "known_error": "In our tests on 21 metals, its reflectance near 633 nm missed the measured one by 4 percentage points in the median, but by 19 to 28 in copper, TiN and AuAl₂, and in an earlier test by 38 in VN."}, "notes": ["The spectrum is that of independent particles, without local fields or spin–orbit coupling. The free electrons' damping isn't calculated, but taken as 0.1 eV. The transitions between bands are smeared by 0.1 eV, and their lifetimes, which would smooth peaks and dips, are left out.", "A reflectance is a flat surface's at normal incidence, and the colour is that of its mirror reflection in daylight. They and ε are means over polarisations. The film is free-standing and has that mean ε, and the sunlight is AM1.5G. The sphere is far smaller than the wavelength, and a value for a range is a mean over photon energy.", "The lowest plasmon is taken as the first energy at which ε₁ rises through zero with an ε₂ under 2, or under 5 if that zero is sharp. The strongest peak of energy loss can lie far higher. Over 8 eV ε₁ often grazes zero, so the plasmon can be many eV wide, and another zero could have counted. Its energy hasn't been tested against measurement."], "structure": {"cell": {"a": 9.401}, "sites": [["Sr", "2a", 0, 0, 0], ["Rh", "8c", 0.25, 0.25, 0.25], ["Sb", "24g", 0, 0.1562, 0.3411]], "relaxed_in": "r²SCAN", "starting_structure": "a calculated one from the Alexandria database"}, "values": {"unscreened_plasma_energy_of_free_electrons_eV": 1.99, "lowest_plasmon_eV": 15.79, "interband_onset_eV": null, "reflectance_percent": {"450 nm": 58, "550 nm": 56, "633 nm": 53, "650 nm": 54}, "permittivity_at_633_nm": {"ε1": 17, "ε2": 26}, "interband_ε2": {"0.5 eV": 33, "0.75 eV": 20, "1 eV": 7.4, "1.25 eV": 6.9, "1.5 eV": 11, "2 eV": 26, "3 eV": 23, "5 eV": 8.3}, "colour_CIELAB": {"L*": 79, "a*": 0, "b*": -2, "C*": 2}, "sunlight_absorbed_by_an_opaque_piece_percent": 49, "daylight_through_a_10_nm_film_percent": 14, "absorption_of_a_small_sphere_in_water_um2_per_um3": {"400 to 700 nm": 8.3, "700 to 1350 nm": 2.5}, "mean_interband_ε2_from_800_to_2500_nm": 13}, "ground_state": {"method": "r²SCAN", "program": "dft", "energy_above_hull_meV_per_atom": 38, "magnetic_order": "none"}, "notes_on_the_results": {"notes": ["The mean ε₁ first rises through zero at 0.85 eV, but with an ε₂ of 14 that is too damped to count as a plasmon. The lowest zero that is sharp, or has little loss, is the plasmon at 15.79 eV.", "Up to 8 eV, the mean ε₂ of the transitions between bands has a local peak of 30 at 2.2 eV. It is already over 1 at 0.3 eV, the lowest energy that is looked at, so no onset is given. A clear window, in which it stays under 1 just above the plasmon, is looked for only where the plasmon lies under 5 eV.", "Between 0.5 and 5 eV, a small sphere of it in water absorbs with its most prominent peak at 0.90 eV, where its cross-section for each volume is 6.7 μm² per μm³ and ε is 2.5 + 11i. By 5 eV that cross-section has risen further, to 62. The sphere's plasmon needs ε₁ near −3.5 and a small ε₂."]}, "run_times": {"this_property": ["r²SCAN single point with independent-particle optics (17 atoms, 6×6×6 k-mesh, 273 bands, k·p interpolation between the k-points): 1.8 min on 4 vCPUs (AMD EPYC)."]}}